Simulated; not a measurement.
{"material": "amorphous SiO₂/largely crystalline HfO₂ with an oxide layer of 75% Rb and 25% Y", "family": "dipole layers between amorphous silica and largely crystalline hafnia", "design": {"dopant": "Rb", "codopant": "Y", "share": 25}, "added_cations_1e14_per_cm2": {"Rb": 5.44, "Y": 1.81}, "method": "Learned potentials made this structure. NEP89 quenched the two films, and PET-MAD relaxed them, and then, with every mass set to 25 u, melted the middle of the stack at 5000 K, held it at 3200 K for 4.5 ps, cooled it to 1400 K in 9 ps and then to 100 K, and relaxed it. r²SCAN at 500 eV (PAW, Γ point, dipole correction) then relaxed it for up to 12 steps, towards 0.12 eV/Å. Atoms tagged 0 stayed where the potentials put them, and those tagged 2 moved as one body. The undoped stacks' and crystalline oxides' values were calculated beforehand in the DFT code, with the same PAW files. A threshold shift is the vacuum step of a blank, which is the same stack with a layer of HfO₂, less this stack's.", "check_against_measurements": "This method missed its check: for six elements, differences between mean shifts were 0.32 V off, where 0.25 was allowed and predicting no change gives 0.44. That supports a large change's direction, and not its size. The other quantities are unchecked. No measured shift was compared for Rb. Measured with Y alone, in other stacks: −0.14 V for 0.1 nm of its oxide, and −0.22 V for 0.7 nm (Zheng et al., IEEE Transactions on Electron Devices, 2022).", "limits": "There is no silicon channel, gate metal or fixed charge, and the layer was put at the interface by hand. The potentials have no explicit long-range electrostatics. PET-MAD's energies favour large dipoles more than r²SCAN's do, so it probably exaggerates differences between layers. The slab's free faces can set its gap. The melt's height is fixed by an assumed volume for each oxide, which the added thickness mostly repeats.", "note": "This is one small glass. Its step scatters from glass to glass by 0.6 to 1.2 V, depending on the layer, so only the mean of many is a prediction. A state's shares are as the DFT code divides it among the atoms, and another division would give other shares.", "zero_of_the_shifts": "The blank only adds HfO₂ to HfO₂, which should shift nothing, yet its vacuum step lies 0.26 ± 0.05 V from that of the stack with no layer, for an unknown cause. So the zero of these shifts is unsure by about that much, and those from the blank were mostly more negative than the measured ones.", "threshold_shift_of_all_cells_V": {"mean": -1.668, "standard_error": 0.107, "cells": 122, "mean_from_the_stack_with_no_layer": -1.406}, "r2SCAN": {"vacuum_step_hafnia_less_silica_eV": -1.077, "slab_gap_eV": 3.947, "highest_filled_state_shares": {"O": 0.93, "Si": 0.05, "Hf": 0.0, "Rb": 0.02, "Y": 0.0}, "lowest_empty_state_shares": {"O": 0.46, "Si": 0.02, "Hf": 0.16, "Rb": 0.32, "Y": 0.04}, "threshold_shift_V": 0.07, "largest_force_left_eV_per_angstrom": 0.102, "dopants": {"Rb": {"effective_coordination_number": 4.64, "oxygen_bond_angstrom": 2.877, "share_of_its_oxygens_on_Si": 0.75, "share_of_its_oxygens_on_Hf": 0.25}, "Y": {"effective_coordination_number": 5.6, "oxygen_bond_angstrom": 2.263, "share_of_its_oxygens_on_Si": 0.27, "share_of_its_oxygens_on_Hf": 0.73}}, "Si_O_Si_bridges": 45, "oxygens_on_one_Si": 6, "O_O_bonds": 0}, "structure_from_the_learned_potentials": {"cell_angstrom": [10.5, 10.5, 29.0], "elements": "O Si O Si O O O O O O Si O Si O O O O Si O Si O O O Si O O Si O O O O Si Si Si O O Si O Si O O O O O O O Si Si Si O Si O Si Si O Si O O O O Si O Si Si O O O O O O Si O O Hf O O Hf Hf Hf Hf O Hf O O Hf O Hf Hf Hf Hf O Hf O O O Hf O O Hf Hf O O O O O O O O O O O Hf Hf O O O O O Hf O Hf Hf O Hf Hf O O O Hf O O O O O O O Hf O O O O O O O Rb O Rb O Y O Rb O Rb Rb Rb Y O O", "tags": "01110011101001001010010001100110000011100011000111010000011110111111101121121222211212222111122112211222212212121121222121121112222112111112121111111111111111", "positions_angstrom": [[3.092, 1.121, 7.386], [0.284, 8.612, 11.333], [5.517, 5.958, 9.242], [5.892, 9.02, 10.643], [2.183, 6.984, 5.595], [3.866, 6.94, 7.636], [1.797, 2.204, 9.402], [10.284, 8.101, 9.857], [2.809, 0.723, 11.371], [9.058, 6.115, 8.304], [2.809, 9.788, 10.538], [5.565, 9.463, 7.228], [1.804, 0.98, 8.352], [10.404, 5.605, 10.354], [3.583, 2.873, 5.572], [0.832, 9.074, 6.234], [9.535, 1.422, 9.684], [8.568, 6.41, 6.794], [2.036, 10.091, 9.158], [7.041, 9.083, 7.79], [3.903, 4.361, 7.869], [10.181, 7.938, 12.608], [1.005, 6.893, 7.907], [4.42, 4.039, 6.355], [9.868, 6.897, 5.904], [5.82, 7.563, 11.355], [6.971, 1.214, 11.631], [9.535, 0.22, 5.226], [8.294, 2.97, 7.855], [0.614, 2.172, 11.753], [4.357, 9.408, 10.298], [8.001, 0.454, 5.758], [0.483, 0.132, 5.96], [3.167, 1.306, 5.781], [6.786, 10.088, 5.02], [8.024, 4.979, 6.171], [3.553, 4.865, 11.476], [7.692, 5.925, 10.944], [9.08, 5.006, 11.187], [7.524, 7.674, 7.036], [7.779, 2.079, 5.58], [0.487, 0.898, 7.407], [6.896, 8.921, 9.374], [9.279, 4.821, 12.733], [7.997, 10.326, 7.287], [5.934, 3.531, 6.562], [3.774, 6.914, 5.991], [8.315, 2.469, 9.397], [2.065, 2.135, 10.989], [1.99, 8.642, 11.346], [7.532, 3.424, 6.503], [5.186, 4.97, 11.555], [3.947, 5.738, 8.742], [5.308, 9.598, 5.631], [4.627, 8.132, 5.28], [0.841, 7.464, 6.383], [4.285, 0.281, 5.214], [6.995, 1.722, 10.042], [6.554, 10.09, 11.654], [0.028, 10.213, 11.354], [9.903, 1.157, 11.241], [4.343, 5.45, 5.527], [10.365, 6.664, 9.111], [6.109, 6.064, 10.742], [8.649, 3.683, 10.369], [2.977, 5.512, 12.838], [3.006, 3.337, 11.462], [3.064, 5.624, 10.096], [8.569, 1.262, 12.155], [1.712, 0.873, 5.149], [3.79, 5.234, 14.285], [6.08, 1.934, 12.676], [3.783, 3.152, 21.973], [6.614, 8.515, 18.55], [0.504, 3.163, 18.251], [8.984, 8.399, 23.928], [1.381, 8.361, 18.706], [10.28, 3.148, 23.556], [2.369, 8.4, 22.455], [5.032, 3.148, 23.557], [6.504, 10.148, 22.165], [6.911, 1.416, 18.241], [7.924, 8.429, 20.268], [9.033, 6.647, 21.97], [9.311, 10.166, 19.782], [8.983, 1.401, 23.927], [10.28, 6.647, 23.555], [10.282, 10.147, 23.556], [7.617, 1.398, 22.452], [1.405, 4.979, 18.622], [5.604, 10.449, 18.833], [3.943, 3.355, 19.892], [8.064, 10.132, 18.148], [9.032, 10.147, 21.97], [3.734, 8.401, 23.931], [6.686, 4.91, 18.64], [10.431, 8.402, 20.088], [3.734, 4.905, 23.932], [2.368, 4.901, 22.456], [4.075, 6.677, 19.905], [2.578, 4.99, 20.338], [0.924, 4.898, 23.978], [3.734, 1.401, 23.93], [8.984, 4.9, 23.928], [1.255, 6.65, 22.167], [6.192, 1.61, 16.416], [9.034, 3.148, 21.969], [6.177, 8.397, 23.976], [0.304, 10.057, 18.119], [6.506, 3.148, 22.167], [2.492, 1.609, 16.65], [5.032, 10.147, 23.557], [1.533, 1.23, 18.29], [5.145, 8.401, 20.119], [6.176, 1.398, 23.978], [10.439, 4.904, 20.034], [1.255, 3.148, 22.168], [1.255, 10.15, 22.168], [7.618, 4.898, 22.452], [10.485, 1.344, 19.936], [2.367, 1.4, 22.456], [9.265, 6.637, 19.819], [2.61, 8.359, 20.361], [7.617, 8.399, 22.452], [3.976, 10.033, 19.863], [5.194, 4.922, 20.131], [2.787, 9.87, 18.297], [3.783, 10.15, 21.972], [5.031, 6.648, 23.556], [6.504, 6.648, 22.165], [3.784, 6.651, 21.972], [7.947, 4.876, 20.347], [7.93, 1.377, 20.248], [0.926, 8.399, 23.98], [2.853, 5.867, 15.459], [3.085, 3.842, 18.159], [9.401, 3.1, 19.803], [7.951, 6.575, 18.334], [6.07, 8.432, 16.634], [0.926, 1.398, 23.98], [0.28, 6.668, 18.201], [6.176, 4.897, 23.978], [2.841, 6.778, 18.265], [5.746, 4.697, 16.856], [0.818, 3.791, 14.229], [5.447, 2.699, 18.821], [7.028, 3.817, 14.236], [3.944, 3.636, 14.529], [4.369, 2.9, 16.58], [5.534, 6.686, 18.508], [4.048, 0.902, 13.87], [5.17, 6.078, 14.362], [7.786, 7.117, 13.543], [7.613, 10.261, 15.084], [1.646, 7.986, 14.314], [4.755, 6.671, 16.476], [2.9, 1.45, 20.036], [8.06, 3.216, 18.274]]}, "structure_after_r2SCAN": {"cell_angstrom": [10.5, 10.5, 29.0], "elements": "O Si O Si O O O O O O Si O Si O O O O Si O Si O O O Si O O Si O O O O Si Si Si O O Si O Si O O O O O O O Si Si Si O Si O Si Si O Si O O O O Si O Si Si O O O O O O Si O O Hf O O Hf Hf Hf Hf O Hf O O Hf O Hf Hf Hf Hf O Hf O O O Hf O O Hf Hf O O O O O O O O O O O Hf Hf O O O O O Hf O Hf Hf O Hf Hf O O O Hf O O O O O O O Hf O O O O O O O Rb O Rb O Y O Rb O Rb Rb Rb Y O O", "tags": "01110011101001001010010001100110000011100011000111010000011110111111101121121222211212222111122112211222212212121121222121121112222112111112121111111111111111", "positions_angstrom": [[3.092, 1.121, 7.386], [0.357, 8.62, 11.325], [5.518, 5.94, 9.242], [5.906, 9.064, 10.633], [2.183, 6.984, 5.595], [3.866, 6.94, 7.636], [1.817, 2.228, 9.396], [10.322, 8.112, 9.859], [2.841, 0.804, 11.377], [9.058, 6.115, 8.304], [2.856, 9.866, 10.547], [5.565, 9.463, 7.228], [1.804, 0.98, 8.352], [10.404, 5.609, 10.343], [3.583, 2.873, 5.572], [0.832, 9.074, 6.234], [9.54, 1.437, 9.689], [8.568, 6.41, 6.794], [2.041, 10.117, 9.179], [7.041, 9.083, 7.79], [3.903, 4.361, 7.869], [10.326, 7.904, 12.606], [1.005, 6.893, 7.907], [4.42, 4.039, 6.355], [9.868, 6.897, 5.904], [5.792, 7.602, 11.314], [6.977, 1.236, 11.632], [9.535, 0.22, 5.226], [8.294, 2.97, 7.855], [0.609, 2.188, 11.749], [4.398, 9.511, 10.253], [8.001, 0.454, 5.758], [0.483, 0.132, 5.96], [3.167, 1.306, 5.781], [6.786, 10.088, 5.02], [8.024, 4.979, 6.171], [3.522, 4.97, 11.508], [7.68, 5.954, 10.957], [9.076, 5.037, 11.182], [7.524, 7.674, 7.036], [7.779, 2.079, 5.58], [0.487, 0.898, 7.407], [6.916, 8.94, 9.372], [9.298, 4.868, 12.723], [7.997, 10.326, 7.287], [5.934, 3.531, 6.562], [3.774, 6.914, 5.991], [8.322, 2.487, 9.404], [2.06, 2.202, 10.992], [2.054, 8.702, 11.339], [7.532, 3.424, 6.503], [5.16, 5.028, 11.58], [3.947, 5.738, 8.742], [5.308, 9.598, 5.631], [4.627, 8.132, 5.28], [0.841, 7.464, 6.383], [4.285, 0.281, 5.214], [6.997, 1.748, 10.048], [6.583, 10.114, 11.65], [0.027, 10.211, 11.384], [9.91, 1.16, 11.243], [4.343, 5.45, 5.527], [10.367, 6.671, 9.109], [6.098, 6.096, 10.743], [8.636, 3.715, 10.363], [2.977, 5.774, 12.799], [2.928, 3.445, 11.543], [3.049, 5.653, 10.084], [8.574, 1.273, 12.149], [1.712, 0.873, 5.149], [3.866, 5.716, 14.236], [6.109, 1.968, 12.695], [3.979, 3.939, 21.897], [6.751, 9.262, 18.45], [0.662, 3.936, 18.191], [9.18, 9.186, 23.851], [1.542, 9.142, 18.64], [10.476, 3.935, 23.479], [2.565, 9.187, 22.378], [5.228, 3.935, 23.481], [6.7, 10.935, 22.089], [7.091, 2.169, 18.159], [8.091, 9.196, 20.177], [9.229, 7.434, 21.894], [9.469, 10.936, 19.703], [9.179, 2.188, 23.851], [10.476, 7.434, 23.479], [10.478, 10.934, 23.48], [7.813, 2.185, 22.376], [1.574, 5.749, 18.538], [5.765, 11.216, 18.751], [4.123, 4.125, 19.827], [8.218, 10.877, 18.062], [9.228, 10.934, 21.894], [3.93, 9.188, 23.855], [6.855, 5.664, 18.563], [10.604, 9.181, 20.021], [3.93, 5.692, 23.855], [2.564, 5.688, 22.38], [4.244, 7.438, 19.819], [2.757, 5.778, 20.257], [1.121, 5.685, 23.902], [3.93, 2.188, 23.854], [9.18, 5.687, 23.852], [1.451, 7.437, 22.09], [6.356, 2.33, 16.35], [9.23, 3.935, 21.893], [6.373, 9.184, 23.899], [0.455, 10.834, 18.059], [6.702, 3.935, 22.09], [2.6, 2.37, 16.587], [5.228, 10.934, 23.48], [1.688, 1.998, 18.252], [5.313, 9.163, 20.011], [6.372, 2.185, 23.902], [10.618, 5.69, 19.953], [1.451, 3.935, 22.092], [1.451, 10.937, 22.091], [7.814, 5.685, 22.376], [10.657, 2.118, 19.871], [2.563, 2.186, 22.38], [9.429, 7.419, 19.728], [2.791, 9.129, 20.277], [7.813, 9.186, 22.376], [4.148, 10.807, 19.789], [5.372, 5.686, 20.059], [2.943, 10.655, 18.236], [3.979, 10.936, 21.896], [5.227, 7.434, 23.48], [6.7, 7.435, 22.089], [3.98, 7.438, 21.895], [8.128, 5.663, 20.257], [8.113, 2.149, 20.165], [1.122, 9.186, 23.903], [2.936, 6.279, 15.454], [3.249, 4.59, 18.108], [9.577, 3.881, 19.724], [8.118, 7.339, 18.231], [6.126, 9.128, 16.556], [1.122, 2.184, 23.903], [0.442, 7.451, 18.128], [6.372, 5.684, 23.901], [3.009, 7.547, 18.158], [5.895, 5.412, 16.79], [0.886, 4.162, 14.262], [5.624, 3.441, 18.772], [6.994, 4.116, 14.048], [4.181, 4.143, 14.463], [4.523, 3.592, 16.556], [5.69, 7.416, 18.419], [3.933, 1.409, 13.971], [5.15, 6.701, 14.246], [7.854, 7.433, 13.488], [7.603, 10.843, 14.977], [1.733, 8.39, 14.279], [4.841, 7.32, 16.399], [3.076, 2.223, 19.978], [8.235, 3.979, 18.196]]}, "run_times": ["melt and quench of 2 cells with the learned potential PET-MAD, 64 runs (158 atoms): 3,027 to 5,849 s each on 4 vCPUs (AMD EPYC).", "r²SCAN relaxation, 123 runs (158 atoms): 144 to 1,060 s each on 16 vCPUs (AMD EPYC, Intel Xeon).", "HSE06 single point, 4 runs (158 atoms): 428 to 952 s each on 16 vCPUs (AMD EPYC, Intel Xeon)."]}